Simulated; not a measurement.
{"material": "amorphous Hf₄₈Y₃₅Al₁₁Ti₆ oxide", "nominal_atomic_percent": {"Al": 3.97, "Hf": 17.33, "O": 63.9, "Ti": 2.17, "Y": 12.64}, "how_its_cells_were_made": "The learned potential PET-MAD-S 1.6 cooled 6 melts of about 99 atoms (starting temperature 3900 to 4500 K) at 87 to 99 K/ps, with its pressure corrected to DFT's, to 45% of their starting temperature, and then to 300 K in a few ps. VASP, in r²SCAN+rVV10 without spin, then relaxed each glass's atoms and volume at 0 K. Springs kept the hot anions from pairing. So fast a quench leaves more disorder than a real glass has, and the composition may really crystallise or unmix.", "cell": "Number 6 of 6. One cell's values scatter about the glass's.", "atoms_in_the_cell": {"Al": 3, "Hf": 17, "O": 62, "Ti": 2, "Y": 13}, "structure": {"method": "A learned potential's quench, last relaxed in r²SCAN+rVV10 by our DFT code.", "cubic_cell_side_angstrom": 10.68, "positions_angstrom": {"Al": [[5.5, 6.39, 9.12], [0.79, 2.04, 0.41], [5.25, 5.83, 5.89]], "Hf": [[10.65, 0.71, 6.22], [5.09, 10.05, 2.06], [0.21, 5.88, 0.83], [0.25, 3.77, 8.69], [5.88, 9.36, 9.34], [5.02, 6.74, 1.68], [8.12, 3.53, 6.38], [8.54, 6.14, 8.28], [10.06, 8.67, 3.7], [0.04, 8.98, 8.46], [5.26, 3.35, 3.41], [2.73, 5.43, 3.67], [3.03, 9.12, 7.65], [3.2, 0.46, 10.06], [0.43, 6.15, 6.37], [5.35, 3.58, 8.15], [7.96, 0.85, 8.42]], "O": [[3.6, 6.38, 5.26], [1.39, 5.11, 2.24], [8.64, 3.52, 4.43], [0.71, 7.52, 4.87], [0.56, 2.37, 7.31], [6.13, 2.11, 4.69], [3.41, 3.53, 4.22], [9.45, 7.8, 7.52], [5.61, 8.5, 0.67], [1.51, 7.12, 10.6], [7.68, 10.02, 10.02], [6.72, 2.25, 7.6], [8.72, 1.54, 6.36], [8.33, 7.57, 4.2], [1.22, 9.53, 3.18], [4.39, 5.97, 10.53], [6.17, 7.33, 6.06], [9.41, 4.73, 1.93], [6.43, 4.57, 6.57], [5.21, 0.26, 10.68], [8.89, 3.88, 8.3], [4.21, 10.62, 8.4], [9.45, 1.76, 2.49], [0.58, 0.4, 0.85], [5.89, 5.16, 4.19], [6.66, 0.65, 2.06], [1.56, 2.66, 1.84], [4.85, 2.91, 10.04], [5.56, 8.3, 3.22], [2.14, 2.11, 9.94], [10.08, 2.78, 10.36], [1.05, 1.71, 4.73], [6.67, 10.27, 7.69], [9.15, 5.43, 6.25], [1.95, 9.7, 9.43], [1.62, 7.59, 7.58], [10.34, 7.46, 1.95], [6.78, 10.11, 4.96], [3.95, 10.52, 3.66], [6.71, 5.0, 9.24], [7.51, 1.92, 10.28], [1.31, 10.03, 6.84], [9.07, 6.07, 10.33], [10.04, 8.91, 10.3], [6.99, 6.28, 1.65], [9.81, 0.07, 8.15], [1.43, 4.58, 10.23], [1.77, 4.74, 7.43], [8.77, 9.51, 2.25], [4.33, 2.1, 1.88], [6.63, 3.38, 1.77], [10.56, 5.76, 8.39], [4.03, 9.43, 6.03], [4.1, 2.5, 7.02], [3.2, 7.25, 2.63], [4.54, 5.5, 7.8], [9.69, 10.29, 4.82], [4.21, 4.9, 2.26], [4.36, 7.94, 8.74], [6.94, 7.51, 9.15], [3.16, 10.2, 1.19], [1.06, 4.78, 4.9]], "Ti": [[5.94, 1.95, 0.72], [6.71, 8.36, 4.71]], "Y": [[10.63, 3.43, 3.28], [8.2, 7.98, 0.6], [8.09, 4.1, 0.18], [9.01, 0.45, 0.86], [2.17, 0.85, 2.92], [2.89, 8.54, 4.38], [2.55, 6.16, 8.98], [2.25, 3.14, 6.07], [3.2, 3.8, 0.69], [1.23, 8.95, 0.96], [8.04, 1.05, 4.0], [5.29, 0.63, 6.22], [7.97, 5.49, 3.49]]}}, "density": {"method": "The volume that VASP's r²SCAN+rVV10 gave after the learned potential's quench.", "known_error": "It was 4% from the measured density (root mean square) in 45 oxide glasses and dense films.", "g_per_cm3": 7.31}, "thermal_conductivity": {"method": "Calculated by the harmonic theory of Allen and Feldman, in r²SCAN+rVV10 without spin, by our plane-wave PAW DFT code. That relaxed the cell's atoms again at its volume, to 0.003 eV/Å, and found its force constants by perturbation theory, at 500 eV and Γ. They were interpolated to 4×4×4 wavevectors, with the long-ranged forces of the Born charges. A mode's diffusivity sums its couplings to the others by the heat flux, and we gave that sum's delta function a Gaussian's standard deviation of 1.1 meV, which is four spacings of the lower half of the modes. The modes have Bose–Einstein statistics, and the structure is frozen at every temperature. Anharmonicity, the long free paths of sound waves, any electrons' heat and a film's interfaces are left out.", "known_error": "It usually reads low, and it failed its check on films. For about 55 bulk oxide glasses at room temperature, it gave a median 0.8 of the measured value, and 0.65 to 1.1 for eight in ten. About a quarter of those were measured as diffusivities, which we multiplied by our own heat capacities. For 19 oxide and nitride films the median was 0.8 too, but that range was 0.5 to 1.6, and it predicted the changes between one laboratory's films no better than assuming none. In–Zn and In–Ga–Zn oxides read 0.45 to 0.75, and no oxide of Hf or Zr could be checked. Other temperatures are nearly unchecked, and the cold values can be much lower still, as Si₃N₄'s was at 100 K.", "cautions": ["Some of these results are doubtful; see the notes after them."], "at_300_k_w_per_m_k": 0.853, "along_x_y_and_z_at_300_k_w_per_m_k": [0.843, 0.911, 0.805], "by_temperature_w_per_m_k": {"100 K": 0.414, "150 K": 0.582, "200 K": 0.704, "250 K": 0.792, "300 K": 0.853, "400 K": 0.929, "500 K": 0.97, "600 K": 0.995}, "notes_on_the_results": {"cautions": ["In this cell, the Bragg reflections are near or over our limit for a glass, so there may be some crystalline order."]}}, "dielectric_response": {"method": "Perturbation theory in r²SCAN+rVV10 by our DFT code, on a shifted 2×2×2 mesh, with the ions' part from the harmonic modes at Γ. One soft mode can dominate that part in a cell.", "known_error": "These weren't themselves checked against measurements. In 356 oxide cells both constants were a median 2% above those of a method in VASP, whose static constant erred by about 25% against measured oxides. That one was 1.6 to 1.8 times too high for five of nine films with much La or Zr, and only 0.4 to 0.6 of the four highest measured constants, those of Nb₂O₅, SrTa₂O₆, LaLuO₃ and a bismuth borate.", "electronic_dielectric_constant": 4.18, "static_dielectric_constant": 19.7, "mean_born_charges_e": {"Al": 3.0, "Hf": 4.86, "O": -2.43, "Ti": 4.47, "Y": 3.87}}, "run_times": ["r²SCAN+rVV10 relaxation, perturbation theory with a field and Allen–Feldman sums in our DFT code (97 atoms): 707 s on 16 vCPUs (AMD EPYC)."]}